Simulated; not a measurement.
{"formula": "MgAlF6", "space_group": "Fm-3m", "property": "a calculation that gave no result", "of": {"calculation": "the phonons' Boltzmann equation", "settings": {"functional": "r2SCAN", "temperature": 300, "grain": 100}}, "method": {"name": "the phonons' Boltzmann equation, for the crystal as relaxed in r²SCAN", "program": "dft"}, "notes": ["The remaining notes are on the crystal's structure and ground state.", "r²SCAN can give a metal moments that are too large, or that the real one lacks, and can choose the wrong order."], "caution": "The crystal's structure or ground state is in some doubt; see the notes after the results.", "structure": {"cell": {"a": 7.504}, "sites": [["Mg", "4a", 0, 0, 0], ["Al", "4b", 0.5, 0.5, 0.5], ["F", "24e", 0.2615, 0, 0]], "relaxed_in": "r²SCAN", "starting_structure": "a calculated one from the Alexandria database"}, "ground_state": {"method": "r²SCAN", "program": "dft", "energy_above_hull_meV_per_atom": 119, "magnetic_order": "ferromagnetic"}, "notes_on_the_results": {"notes": ["The conductivity isn't settled, since in 1 of the first 2 pairs of displaced supercells the electrons settled with other magnetic moments than the crystal's at rest. The supercells have other k-points and another smearing than the ground state, which can change a metal's moments too.", "The remaining notes are on the crystal's structure and ground state.", "The crystal's carriers and moments are those of holes in its anions' p bands. A functional without exact exchange spreads such holes too far, and so can a hybrid on the same symmetric structure. A real crystal would probably trap them, on single anions or in bonds between two, and not be a magnetic metal."]}, "run_times": {"this_calculation": ["Drawing of randomly displaced supercells: 1 s on 4 vCPUs (AMD EPYC).", "r²SCAN single point, 4 runs (spin-polarised): from 23 s (24 atoms, 60 k-points) to 43 s (40 atoms, 30 k-points) on 16 vCPUs, summing to 2.0 min.", "Together these used 32 vCPU-minutes."]}}